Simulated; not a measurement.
{"title": "Bi dissolved in Nb", "series": ["Bi in elemental metals, on the host's site", "Guests in Nb, on the host's site"], "method": "Plane-wave PAW DFT in our DFT code, in a neutral periodic cell of the ideal crystal, of fixed size, at 0 K, with no zero-point energy or spin–orbit coupling. The learned potential PET-OMat-S 1.0 proposed starting structures, and gives none of the values. r²SCAN relaxed them with quicker settings: a 2×2×2 k-mesh, a smearing of 0.2 eV, coarser grids, larger cores for a host's late metals, and plane waves that fade out around 390 eV. r²SCAN's energies are single points at those structures, on a 5×5×5 mesh (interpolated from a coarser one) with that cutoff at 390 eV and a search for lower electronic and magnetic states, and are extrapolated from a smearing of 0.1 eV to none. PBEsol, RPBE and optB86b-vdW gave single points on the coarse mesh, with spin only where r²SCAN has moments and with those structures stretched to each one's own lattice, and take r²SCAN's correction for the mesh.", "definitions": "A solution energy is that of putting one guest atom in the crystal, and is positive where that costs energy. The guest comes from rhombohedral Bi. A removed host atom joins the host. A relaxation volume is by how much the defect would swell a free crystal, from the cell's pressure. The strain energy is roughly what that swelling would take off the solution energy, and hasn't been taken off. A route's highest saddle includes the making of any vacancy, and so is its activation energy in equilibrium, along its easiest direction. Routes and sites that aren't listed aren't compared, and may be lower.", "known_errors": "These solution energies haven't been checked against measurements. In metals, solutes' activation energies by vacancies were on average 6% off the measured ones, and their differences 74%. That misses our mark for the differences. In tests, a final mesh 1.6 times as dense moved 9 solution energies by 0.03 eV on average (0.9% of their size, and 0.06 eV at most). Cells of twice the size moved 15 solution energies by 0.05 eV on average (1.4% of their size, and 0.19 eV at most). VASP in our DFT code's place moved 9 solution energies by 0.01 eV on average (0.3% of their size, and 0.03 eV at most).", "host": {"name": "Nb", "structure": "body-centred cubic", "space_group": "Im-3m (229)", "r²SCAN lattice constants, Å": [3.304, 3.304, 3.304], "r²SCAN bulk modulus, GPa": 175, "supercell": "108 sites, at least 14.02 Å from their images"}, "sites": {"on the Nb site": {"solution energy, eV": {"r²SCAN": -0.19, "PBEsol": -0.05, "RPBE": 0.16, "optB86b-vdW": 0.05}, "agreement": "r²SCAN, PBEsol, RPBE and optB86b-vdW put it from -0.19 to 0.16 eV, a spread of 184% of r²SCAN's value, and differ on its sign.", "in r²SCAN": {"guest's nearest atoms' distances, Å": {"Nb": [2.98, 2.98, 2.98, 2.98, 2.98, 2.98, 2.98, 2.98, 3.31, 3.31, 3.32, 3.32, 3.32, 3.32]}, "guest's Bader charge, e": -0.93, "guest's Bader volume, Å³": 25.1, "guest's moment, μB": 0.0, "relaxation volume, Å³": 6.3, "those distances in the perfect crystal, Å": {"Nb": [2.86, 2.86, 2.86, 2.86, 2.86, 2.86, 2.86, 2.86, 3.3, 3.3, 3.3, 3.3, 3.3, 3.3]}, "guest's distance from the site, Å": 0.0, "largest move of a host atom, Å": 0.12, "strain energy of the fixed cell, eV": 0.01, "atoms around the guest (x y z from it, Å)": "Nb 1.72 1.72 1.72; Nb -1.72 1.72 -1.72; Nb 1.73 1.72 -1.72; Nb 1.72 -1.72 -1.72; Nb -1.72 -1.72 1.72; Nb -1.72 1.72 1.73; Nb -1.72 -1.72 -1.72; Nb 1.72 -1.72 1.72; Nb 0.00 3.31 0.00; Nb -3.31 0.00 0.00; Nb 3.32 0.00 0.00; Nb 0.00 -3.32 0.00; Nb 0.00 0.00 -3.32; Nb 0.00 0.00 3.32"}}}, "compared": {"each route's highest saddle over the guest on its lowest site, eV": {"by vacancies": {"r²SCAN": 3.21, "PBEsol": 3.22, "RPBE": 2.96, "optB86b-vdW": 3.16}}}, "run_times": ["r²SCAN relaxation of the perfect supercell, in our DFT code (108 atoms): 98 s on 16 vCPUs (AMD EPYC).", "r²SCAN single points at the full cutoff, on the fine mesh with a search for lower electronic states, and on the coarse mesh, in our DFT code (108 atoms): 810 s on 16 vCPUs (AMD EPYC).", "single points in PBEsol, RPBE, optB86b-vdW, in our DFT code (108 atoms): 197 s on 8 vCPUs (AMD EPYC).", "relaxations of a reference crystal or molecule in each functional, in our DFT code, 4 runs (1 to 6 atoms): 5 to 50 s each on 8 vCPUs (AMD EPYC, Intel Xeon 6975P-C).", "a search for single sites' forms with the learned potential PET-OMat-S 1.0, which only proposes structures (108 atoms): 34 s on 4 vCPUs (Intel Xeon).", "r²SCAN relaxations of one site, in our DFT code (108 atoms): 150 s on 8 vCPUs (AMD EPYC 9755).", "r²SCAN single points at the full cutoff, on the fine mesh with a search for lower electronic states, and on the coarse mesh, in our DFT code (108 atoms): 38 s on one H100.", "single points in PBEsol, RPBE, optB86b-vdW, in our DFT code (108 atoms): 12 s on one H100."]}